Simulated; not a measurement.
{"formula": "Ti4VZn", "space_group": "C2/m", "property": "electric field gradients and quadrupole couplings", "method": {"name": "r²SCAN", "program": "dft", "known_error": "In our tests on 74 crystals, none a known magnet or with a U, 83 quadrupole couplings lay typically 10% from the measured ones, but small ones can be far off, and in four salts with nearly degenerate d orbitals Fe's Mössbauer splittings were mostly 1.6 to 3 times too large."}, "notes": ["The gradients are for atoms at rest. Vzz is the tensor's principal value of largest size. A coupling is the size of eQVzz/h, for the isotope's tabulated quadrupole moment Q (Stone, IAEA, INDC(NDS)-0833, 2021). A site's number counts its element's sites in the structure's order.", "The gradients are those of the magnetic state, whose order, uneven filling of the orbitals or slight distortion can give a site a gradient or an asymmetry that the structure's symmetry forbids. Where it makes a site's atoms differ, the largest is given. An NQR line leaves out the hyperfine field of that order, which would split it.", "The remaining notes are on the crystal's structure and ground state.", "r²SCAN can give a metal moments that are too large, or that the real one lacks, and can choose the wrong order."], "caution": "Some of these results are doubtful; see the notes after them.", "values": {"sites": {"Ti1": {"Vzz_1e21_V_per_m2": 0.67, "asymmetry": 0.65, "isotope": "49Ti", "quadrupole_coupling_size_MHz": 4.0, "highest_NQR_line_MHz": 0.819}, "Ti2": {"Vzz_1e21_V_per_m2": 1.04, "asymmetry": 0.14, "isotope": "49Ti", "quadrupole_coupling_size_MHz": 6.22, "highest_NQR_line_MHz": 1.33}, "V": {"Vzz_1e21_V_per_m2": 4.18, "asymmetry": 0.72, "Vzz_axis": "along c (towards a neighbouring Zn)", "isotope": "51V", "quadrupole_coupling_size_MHz": 5.25, "highest_NQR_line_MHz": 1.06}, "Zn": {"Vzz_1e21_V_per_m2": 3.01, "asymmetry": 0.82, "isotope": "67Zn", "quadrupole_coupling_size_MHz": 8.88, "highest_NQR_line_MHz": 2.42}}}, "structure": {"cell": {"a": 10.763, "b": 3.116, "c": 6.099, "beta": 106.6}, "sites": [["Ti", "4i", 0.3343, 0, 0.1654], ["Ti", "4i", 0.338, 0, 0.6726], ["V", "2a", 0, 0, 0], ["Zn", "2c", 0, 0, 0.5]], "relaxed_in": "r²SCAN", "starting_structure": "a calculated one from the Alexandria database"}, "ground_state": {"method": "r²SCAN", "program": "dft", "energy_above_hull_meV_per_atom": 17, "magnetic_order": "antiferromagnetic"}, "notes_on_the_results": {"notes": ["By Löwdin's projections, V's d orbitals hold 3.92 electrons, and dxy + dx²−y² − (dxz + dyz)/2 − dz² is 0.00, with z along the axis of Vzz. These counts move charge from anions to cations, so they compare only between sites with like neighbours, and to about 0.03 electron. A positive imbalance makes Vzz more positive, but uneven p orbitals, which aren't counted, often outweigh it.", "At Ti1, Ti2 and Zn, a coarser mesh of k-points may change the gradient by up to a quarter, or by 0.04 × 10²¹ V/m² where it is small.", "Where the asymmetry is near 1, Vzz's sign and axis say little."]}, "run_times": {"this_property": ["r²SCAN single point with electric field gradients, 2 runs (12 atoms, spin-polarised): 72 s (480 k-points) and 1.9 min (1,053 k-points) on 16 vCPUs (AMD EPYC).", "r²SCAN single point (12 atoms, 480 k-points, spin-polarised): 1.9 min on 16 vCPUs (Intel Xeon).", "Together these used 78 vCPU-minutes."]}}